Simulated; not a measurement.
{"title": "NH₃ breaking the Si–N back bond of (*N)₂SiF₂, on β-Si₃N₄(0001) with 6.0 NH₂ and 6.0 NH per nm² (after 1 HF)", "sort": "cleavage of a back bond", "process": "chemical etching, by neutral molecules or atoms in a vacuum, with no ions, light or solvent", "equation": "(*N)₂SiF₂ + NH₃(g) → (*N)SiF₂(NH₂) + *NH", "notation": "A star marks an atom that is bound to the rest of the solid, a dot a dangling bond, and (g) one molecule or atom in the gas.", "surface": "β-Si₃N₄(0001) with 6.0 NH₂ and 6.0 NH per nm². On the reacting Si atom, F took the place of NH₂. The surface had already been through (*N)₂(*NH)SiF + HF(g) → (*N)₂SiF₂···*NH₂. Each earlier step gave the lowest such product that a search found, whatever its barrier. The reacting atom also has a dative bond to *NH₂, which the step's equation leaves out.", "molecules": ["NH₃, ammonia"], "series": [{"series": "A molecule breaks one of a surface atom's bonds (the proton's relay: none; the surface: β-Si₃N₄(0001) with 6.0 NH₂ and 6.0 NH per nm²; the site: 1; the bond: to *N (a back bond); the atom's end groups: F₂; the atom's bonds to the solid: 2; the earlier steps: 1 × HF)", "what_changes": "the etchant", "here": "NH₃"}, {"series": "A molecule breaks one of a surface atom's bonds (the etchant: NH₃; the proton's relay: none; the atom's end groups: F₂; the atom's bonds to the solid: 2; the earlier steps: 1 × HF; the kind of bond: one to the solid)", "what_changes": "the surface and its site", "here": "β-Si₃N₄(0001) with 6.0 NH₂ and 6.0 NH per nm²; site 1; (*N)₂SiF₂; bond to *N (a back bond)"}, {"series": "A molecule breaks one of a surface atom's bonds (the etchant: NH₃; the proton's relay: none; the surface: β-Si₃N₄(0001) with 6.0 NH₂ and 6.0 NH per nm²; the site: 1; the atom's end groups at first: F; the kind of bond: one to the solid; the earlier steps' gas: HF)", "what_changes": "the number of earlier steps on that atom", "here": "1, (*N)₂SiF₂, bond to *N (a back bond)"}], "method": {"slab": "The slab was cut from the bulk crystal, with five atomic planes. Its lowest layers are held at the bulk's places, and their cut bonds are capped with H. Its top was annealed with the learned potential PET-MAD-S 1.6, and r²SCAN+rVV10 then chose among several forms. For this record DFT relaxed all but the 60 held atoms of the slab's 159 (Si₄₅N₆₈H₄₄F₂), in a periodic cell of 13.16 by 13.16 Å at 120° (1.50 nm²) that is 25 Å high.", "dft": "Plane-wave PAW DFT, with a cutoff of 570 eV (around which the plane waves fade out), the Γ point alone, Gaussian smearing of 0.01 eV and a dipole correction. Each gas is one molecule in a box, at the same cutoff. Structures were converged on r²SCAN+rVV10's own forces, to 0.03 eV/Å unless a doubt says otherwise, by our optimiser, in which a learned potential only chooses the next point. Each energy is then a single point with a search for lower electronic states, magnetic ones included. The values in HSE06-D3(BJ), rev-vdW-DF2, RPBE and ωB97M-V are such single points on r²SCAN+rVV10's structures, and not those methods' own minima or saddles. RPBE has no dispersion term, so can put a state that dispersion binds, as it does a large adsorbed molecule, far too high.", "search": "Paths were searched with the potential PET-MAD (PET-MAD-S 1.6, learned from r²SCAN without spin), with D3(BJ) added. From 2 choices of reacting atoms it relaxed 175 poses with the bonds half made, tried to climb from 7 of them to saddles, and drove the bonds from 16 other starts, and found 19 paths, repeats included. 4 of the lowest paths were then tried in DFT. The record gives one that runs downhill from the gas if there is one, and otherwise the lowest, preferring those without side reactions. Each saddle has a negative curvature in DFT, and was followed down on both sides. A lower path, or another reaction altogether, may exist. Any barrier between the gas and the path's start wasn't searched for in DFT. Beside those counts, a second search from 23 new starts, with another learned potential, offered DFT one further path. The path that is given came from it. The lowest product was also sought by a second search, from new starts. Adsorbed forms were then sought again, by 115 relaxations on PET-MAD, this time also keeping those in which a proton passes to a base. DFT relaxed none of the new forms.", "clusters": "A value “on a cluster” is the slab's in ωB97M-V, plus the named method's less ωB97M-V's on H15F2N5Si4, which is cut from each structure around the reacting atoms, with H on its 10 cut bonds. A gas is its own cluster. Those runs are the DFT code's, all-electron and scalar-relativistic, with the functionals in x2c-TZVPPall with added diffuse functions, and with no counterpoise correction. CCSD(T) is on restricted Hartree–Fock orbitals, with a frozen core and frozen natural orbitals, in x2c-TZVPPall, and MP2 adds the step to x2c-QZVPPall with diffuse functions, without extrapolating. Whatever the cluster leaves out, such as most of a molecule's binding by dispersion, stays the hybrid's. As a test of the cut, the change from r²SCAN+rVV10 to ωB97M-V in the barrier differs by 0.04 eV between cluster and slab, or 3% of that value. The lowest product has a cluster of its own, around its reacting atoms and any other changed bonds, which is cut from the surface before the step too. No test of that cut is given.", "zero_point_terms": "They are harmonic, from the vibrations of 14 atoms at and around the reacting bonds, with all the others held.", "warnings": "The optimiser's points go through the program's interface for dynamics, which can warn of a trajectory's energy whenever the search jumps to an unrelated structure. A real change of electronic state at a given structure shows against its single point, and is then listed as a doubt."}, "known_errors": ["Where 17 saddles from the same search were set against experiments, mostly for small molecules on silicon and metals, r²SCAN+rVV10's energy from the gas was off by 0.38 eV on average (70% of their mean size), and too low in 16. Against seven measured activation energies of eliminations from silanes, halodisilanes and germanes in the gas, r²SCAN+rVV10 with zero-point terms was off by 0.18 eV on average (8%), and missed our mark on the changes between like reactions (0.28 eV off, or about 100% of their mean size). On those molecules ωB97M-V (7%) and CCSD(T) (5%) met our marks. The highest step of one atom's removal didn't predict the measured activation energies of eight whole etches of Si and SiO₂, and missed our mark. Three of those, all by halogens or their atoms, had a stage for which no path to a stable product was found, and the other five were off by 0.8 eV on average (about 80%).", "In a random 44 steps with a whole barrier, a harder search from another seed moved that by a mean 0.04 eV (3%), and lowered no highest saddle by over 0.05 eV, but in two it found only a barrier 0.3 or 0.5 eV (5 or 48%) higher. Of eight with a partial or stray path, it lowered one by 1.05 eV (75% of those barriers' mean). Of 11 with no barrier, it gave a saddle in one. ", "Energies are electronic ones, extrapolated to no smearing, with no zero-point, thermal or entropy terms and no spin–orbit coupling. They hold for this slab and coverage, and the slab's size wasn't varied for this case.", "A lower adsorbed form may still lie nearby. ", "A surface that earlier steps prepared may not be in its lowest form. "], "doubts": ["The crystal's own narrow channels run straight through the slab, to its held back.", "Some of these results are doubtful; see the notes after them."], "reacting_bonds": {"mechanism_searched": "The reacting Si atom gains NH₂, and the N atom from which it parts gains H.", "site_and_mechanism": "directly", "bonds_to_form": ["Si85–N160", "N79–H161"], "bonds_to_break": ["N160–H161", "Si85–N79"]}, "outcome": "Two saddles were found on the path.", "values": [{"quantity": "barrier", "definition": "The energy of saddle 2 less that of the path's start. It's the path's largest rise from a minimum to a later saddle.", "eV": {"r²SCAN+rVV10": 1.47, "CCSD(T) on a cluster": 1.56, "HSE06-D3(BJ)": 1.48, "rev-vdW-DF2": 1.45, "RPBE": 1.76, "ωB97M-V": 1.58}, "agreement": "The slab's 4 methods with dispersion span 0.13 eV, or 9% of r²SCAN+rVV10's value.", "zero_point_term_to_add_eV": {"r²SCAN+rVV10": 0.02}}, {"quantity": "saddle's energy from the gas", "definition": "The energy of saddle 2 less that of the reactants apart. It's negative where the saddle lies below the gas's level.", "eV": {"r²SCAN+rVV10": 1.03, "CCSD(T) on a cluster": 1.15, "HSE06-D3(BJ)": 1.06, "rev-vdW-DF2": 1.04, "RPBE": 1.66, "ωB97M-V": 1.16}, "agreement": "The slab's 4 methods with dispersion agree on the sign, and span 0.13 eV, or 13% of r²SCAN+rVV10's value. RPBE, without dispersion, has the same sign as r²SCAN+rVV10.", "zero_point_term_to_add_eV": {"r²SCAN+rVV10": 0.08}}, {"quantity": "reverse barrier", "definition": "The energy of saddle 2 less that of the path's end. It's the largest such rise on the way back from the path's end.", "eV": {"r²SCAN+rVV10": 1.65, "CCSD(T) on a cluster": 1.79, "HSE06-D3(BJ)": 1.55, "rev-vdW-DF2": 1.58, "RPBE": 1.93, "ωB97M-V": 1.8}, "agreement": "The slab's 4 methods with dispersion span 0.25 eV, or 15% of r²SCAN+rVV10's value.", "zero_point_term_to_add_eV": {"r²SCAN+rVV10": 0.02}}, {"quantity": "adsorption energy", "definition": "The energy of the path's start less that of the reactants apart. It's negative where the gas binds, before it reacts. Only places near the reacting sites were searched.", "eV": {"r²SCAN+rVV10": -0.44, "CCSD(T) on a cluster": -0.42, "HSE06-D3(BJ)": -0.43, "rev-vdW-DF2": -0.41, "RPBE": -0.1, "ωB97M-V": -0.42}, "agreement": "The slab's 4 methods with dispersion agree on the sign, and span 0.03 eV, or 7% of r²SCAN+rVV10's value. RPBE, without dispersion, has the same sign as r²SCAN+rVV10.", "zero_point_term_to_add_eV": {"r²SCAN+rVV10": 0.07}}, {"quantity": "reaction energy", "definition": "The energy of the path's end less that of the reactants apart. It's negative where the step releases energy. The product is the minimum in which this path ends, and may not be the lowest.", "eV": {"r²SCAN+rVV10": -0.62, "CCSD(T) on a cluster": -0.65, "HSE06-D3(BJ)": -0.49, "rev-vdW-DF2": -0.53, "RPBE": -0.28, "ωB97M-V": -0.64}, "agreement": "The slab's 4 methods with dispersion agree on the sign, and span 0.15 eV, or 24% of r²SCAN+rVV10's value. RPBE, without dispersion, has the same sign as r²SCAN+rVV10.", "zero_point_term_to_add_eV": {"r²SCAN+rVV10": 0.06}}, {"quantity": "reaction energy to the lowest product found", "definition": "The same equation's energy, to the lowest product of a separate search over sites and conformers, which a learned potential proposed and DFT relaxed. No path to that product was calculated. This case's series take this value. Its route or site: directly. In it N79 is bonded to H161, Si43 and Si67; Si85 is bonded to F157, F158, N160 and N94; N160 is bonded to H162, H163 and Si85; H161 is bonded to N79. The lowest product also has Si85–N99 parted, which its energy includes.", "eV": {"r²SCAN+rVV10": -0.67, "CCSD(T) on a cluster": -0.7, "HSE06-D3(BJ)": -0.55, "rev-vdW-DF2": -0.59, "RPBE": -0.36, "ωB97M-V": -0.69}, "agreement": "The slab's 4 methods with dispersion agree on the sign, and span 0.14 eV, or 21% of r²SCAN+rVV10's value. RPBE, without dispersion, has the same sign as r²SCAN+rVV10."}], "rate_constants": {"about": "log₁₀ of rates in s⁻¹ over one saddle at one site, by harmonic transition-state theory. Each takes its method's energies, and r²SCAN+rVV10's quantum vibrations of the atoms that the zero-point terms cover, with those under 50 cm⁻¹ raised to that. The spread is that of the methods with dispersion. It isn't the whole error, since tunnelling, other paths, anharmonic motion and the other atoms' entropy are left out. None is given where a barrier is too low for the theory, or from a molecule that the method binds by under 3kT. They haven't been checked against measurements, and aren't rates of growth or etching.", "tables": [{"of": "From the gas over saddle 2. It's for a free site and an ideal gas at 1 Torr, and holds while adsorbed molecules mostly desorb again. None is given where they would mostly fill the site.", "rates": [{"celsius": 25, "log10_per_second": {"r²SCAN+rVV10": -16.8, "CCSD(T) on a cluster": -18.7, "HSE06-D3(BJ)": -17.2, "rev-vdW-DF2": -17.0, "RPBE": -27.3, "ωB97M-V": -18.9}, "spread_in_decades": 2.1}, {"celsius": 250, "log10_per_second": {"r²SCAN+rVV10": -8.9, "CCSD(T) on a cluster": -10.0, "HSE06-D3(BJ)": -9.2, "rev-vdW-DF2": -9.0, "RPBE": -14.9, "ωB97M-V": -10.1}, "spread_in_decades": 1.2}, {"celsius": 600, "log10_per_second": {"r²SCAN+rVV10": -4.6, "CCSD(T) on a cluster": -5.3, "HSE06-D3(BJ)": -4.8, "rev-vdW-DF2": -4.7, "RPBE": -8.2, "ωB97M-V": -5.4}, "spread_in_decades": 0.8}]}, {"of": "From the path's start over saddle 2. The molecule can desorb instead, so this doesn't rank gases by how readily they react.", "rates": [{"celsius": 25, "log10_per_second": {"r²SCAN+rVV10": -13.4, "CCSD(T) on a cluster": -14.9, "HSE06-D3(BJ)": -13.6, "rev-vdW-DF2": -13.1, "RPBE": null, "ωB97M-V": -15.2}, "spread_in_decades": 2.1}, {"celsius": 250, "log10_per_second": {"r²SCAN+rVV10": -2.9, "CCSD(T) on a cluster": -3.7, "HSE06-D3(BJ)": -3.0, "rev-vdW-DF2": -2.7, "RPBE": null, "ωB97M-V": -3.9}, "spread_in_decades": 1.2}, {"celsius": 600, "log10_per_second": {"r²SCAN+rVV10": 2.7, "CCSD(T) on a cluster": 2.2, "HSE06-D3(BJ)": 2.6, "rev-vdW-DF2": 2.8, "RPBE": null, "ωB97M-V": 2.1}, "spread_in_decades": 0.7}]}, {"of": "Backwards from the path's end over saddle 2.", "rates": [{"celsius": 25, "log10_per_second": {"r²SCAN+rVV10": -16.3, "CCSD(T) on a cluster": -18.7, "HSE06-D3(BJ)": -14.7, "rev-vdW-DF2": -15.1, "RPBE": -21.1, "ωB97M-V": -18.8}, "spread_in_decades": 4.1}, {"celsius": 250, "log10_per_second": {"r²SCAN+rVV10": -4.4, "CCSD(T) on a cluster": -5.8, "HSE06-D3(BJ)": -3.5, "rev-vdW-DF2": -3.7, "RPBE": -7.2, "ωB97M-V": -5.9}, "spread_in_decades": 2.4}, {"celsius": 600, "log10_per_second": {"r²SCAN+rVV10": 1.8, "CCSD(T) on a cluster": 0.9, "HSE06-D3(BJ)": 2.3, "rev-vdW-DF2": 2.2, "RPBE": 0.1, "ωB97M-V": 0.9}, "spread_in_decades": 1.4}]}]}, "notes": ["Where two minima follow each other on the path, the saddle between them wasn't located. They can differ in conformation or in bonding."], "states": {"about": "All of these are r²SCAN+rVV10's, unless a key names another method. An atom's number is its place in the cell, and a bonded neighbour is any atom within about 1.3 times the sum of the covalent radii, which at a saddle can be a mere contact. Energies count from the surface before the step, with any arriving gas far away. An imaginary wavenumber is from DFT's curvature along a direction that the optimiser's model gave, so its size is a lower limit. Stiff vibrations are the harmonic ones above 1300 cm⁻¹, of the atoms around the reacting bonds alone. A slab's gap and edges are those of the whole thin slab at its k-points, surface states and underside included, so they aren't the material's own. Where a molecule has no bound empty level, its LUMO is a state of its box. The dipole is the whole cell's, and is positive where its positive end is on top.", "in_order": [{"state": "the surface before the step", "is": "a minimum", "lengths_Å": {"Si85–N79": 1.83}, "stiff_vibrations_per_cm": [1310, 1628, 2921, 3138], "bonded_neighbours_Å": {"N79": "Si67 1.73, Si43 1.73, Si85 1.83", "Si85": "F157 1.67, F158 1.70, N94 1.73, N79 1.83, N99 1.89"}, "bader_charges_e": {"N79": -2.38, "Si85": 3.28}, "gap_eV": {"r²SCAN+rVV10": 3.89, "HSE06-D3(BJ)": 4.43}, "band_edges_from_the_vacuum_eV": {"r²SCAN+rVV10": {"highest_filled": -4.59, "lowest_empty": -0.7}, "HSE06-D3(BJ)": {"highest_filled": -5.19, "lowest_empty": -0.77}}, "dipole_e_Å": 0.47}, {"state": "the arriving gas", "is": "a molecule of NH₃", "lengths_Å": {"N160–H161": 1.01}, "stiff_vibrations_per_cm": [1670, 1671, 3475, 3592, 3594], "bonded_neighbours_Å": {"N160": "H163 1.01, H161 1.01, H162 1.01", "H161": "N160 1.01"}, "bader_charges_e": {"N160": -1.05, "H161": 0.35}, "homo_lumo_gap_eV": {"r²SCAN+rVV10": 6.23, "HSE06-D3(BJ)": 6.76}}, {"state": "the path's start", "is": "a minimum", "energy_eV": -0.44, "lengths_Å": {"Si85–N160": 4.15, "N79–H161": 5.28, "N160–H161": 1.01, "Si85–N79": 1.83}, "bonded_neighbours_Å": {"N79": "Si67 1.73, Si43 1.73, Si85 1.83", "Si85": "F157 1.65, F158 1.74, N94 1.73, N79 1.83, N99 1.87", "N160": "H163 1.01, H161 1.01, H162 1.02", "H161": "N160 1.01"}, "bader_charges_e": {"N79": -2.38, "Si85": 3.28, "N160": -1.11, "H161": 0.35, "sum over the atoms from the gas": 0.02}, "gap_eV": {"r²SCAN+rVV10": 3.73, "HSE06-D3(BJ)": 4.24}, "dipole_e_Å": 0.67}, {"state": "saddle 1", "is": "a saddle", "energy_eV": 0.43, "lengths_Å": {"Si85–N160": 2.62, "N79–H161": 3.71, "N160–H161": 1.01, "Si85–N79": 1.89}, "angles_deg": {"H161–N160–Si85": 94, "N79–Si85–N160": 103, "N160–H161–N79": 74, "Si85–N79–H161": 50}, "imaginary_wavenumber_per_cm": 131, "stiff_vibrations_per_cm": [1619, 1625, 1652, 3030, 3139, 3501, 3639, 3662], "bonded_neighbours_Å": {"N79": "Si67 1.72, Si43 1.74, Si85 1.89", "Si85": "F157 1.65, F158 1.73, N94 1.75, N99 1.87, N79 1.89", "N160": "H163 1.01, H161 1.01, H162 1.01", "H161": "N160 1.01"}, "bader_charges_e": {"N79": -2.37, "Si85": 3.27, "N160": -1.1, "H161": 0.38, "sum over the atoms from the gas": 0.02}, "gap_eV": {"r²SCAN+rVV10": 3.66, "HSE06-D3(BJ)": 4.18}, "dipole_e_Å": 0.66}, {"state": "intermediate 1", "is": "a minimum", "energy_eV": 0.17, "lengths_Å": {"Si85–N160": 1.99, "N79–H161": 3.17, "N160–H161": 1.01, "Si85–N79": 1.94}}, {"state": "intermediate 2", "is": "a minimum", "energy_eV": 0.17, "lengths_Å": {"Si85–N160": 1.99, "N79–H161": 2.93, "N160–H161": 1.02, "Si85–N79": 1.94}}, {"state": "saddle 2", "is": "a saddle", "energy_eV": 1.03, "lengths_Å": {"Si85–N160": 1.79, "N79–H161": 1.53, "N160–H161": 1.13, "Si85–N79": 3.04}, "angles_deg": {"H161–N160–Si85": 95, "N79–Si85–N160": 58, "N160–H161–N79": 156, "Si85–N79–H161": 44}, "imaginary_wavenumber_per_cm": 257, "stiff_vibrations_per_cm": [1581, 1663, 1684, 1889, 3066, 3333, 3447, 3545], "bonded_neighbours_Å": {"N79": "Si67 1.67, Si43 1.67", "Si85": "F158 1.62, F157 1.67, N94 1.72, N160 1.79, N99 2.03", "N160": "H162 1.01, H163 1.02, H161 1.13, Si85 1.79", "H161": "N160 1.13"}, "bader_charges_e": {"N79": -2.27, "Si85": 3.29, "N160": -1.46, "H161": 0.51, "sum over the atoms from the gas": -0.09}, "gap_eV": {"r²SCAN+rVV10": 3.53, "HSE06-D3(BJ)": 4.04}, "dipole_e_Å": 0.63}, {"state": "the path's end", "is": "a minimum", "energy_eV": -0.62, "lengths_Å": {"Si85–N160": 1.69, "N79–H161": 1.01, "N160–H161": 2.71, "Si85–N79": 3.86}, "stiff_vibrations_per_cm": [1558, 1603, 3384, 3505, 3520, 3595, 3627], "bonded_neighbours_Å": {"N79": "H161 1.01, Si43 1.70, Si67 1.70", "Si85": "F158 1.60, F157 1.61, N160 1.69, N94 1.70", "N160": "H162 1.01, H163 1.02, Si85 1.69", "H161": "N79 1.01"}, "bader_charges_e": {"N79": -2.03, "Si85": 3.29, "N160": -1.62, "H161": 0.41, "sum over the atoms from the gas": -0.38}, "gap_eV": {"r²SCAN+rVV10": 3.91, "HSE06-D3(BJ)": 4.43}, "dipole_e_Å": 0.47, "other_bonds_since_the_reactants": "Si85–N99 parted"}]}, "structures": {"about": "Positions in Å of the reacting groups and the atoms that hold them, with the vacuum along +z. The minima and saddles are r²SCAN+rVV10's. The slab is periodic in its plane, so two bonded atoms may be printed a cell apart.", "the path's start": "Si43 1.52 2.19 10.14; Si67 2.64 -0.17 11.59; N79 1.91 1.39 11.63; Si85 1.62 2.16 13.27; N94 2.23 3.77 13.15; N99 -0.21 2.41 12.95; F157 2.75 1.18 13.97; F158 1.03 2.24 14.90; N160 0.05 -0.02 16.43; H161 0.70 -0.79 16.28; H162 0.51 0.80 16.04; H163 -0.01 0.11 17.43", "saddle 1": "Si43 1.52 2.18 10.17; Si67 2.62 -0.17 11.61; N79 1.87 1.38 11.67; Si85 1.59 2.18 13.36; N94 2.22 3.78 13.07; N99 -0.23 2.45 13.02; F157 2.78 1.24 14.04; F158 1.18 2.61 14.98; N160 0.48 0.25 14.75; H161 1.36 -0.16 15.01; H162 0.14 0.82 15.51; H163 -0.16 -0.49 14.53", "saddle 2": "Si43 1.51 2.15 10.17; Si67 2.68 -0.22 11.51; N79 1.86 1.23 11.52; Si85 1.34 2.57 14.21; N94 2.07 3.88 13.36; N99 -0.40 2.75 13.18; F157 2.72 2.10 15.01; F158 0.54 2.98 15.55; N160 0.92 0.85 13.92; H161 1.10 0.88 12.80; H162 1.56 0.13 14.25; H163 -0.04 0.61 14.16", "the path's end": "Si43 1.50 2.21 10.09; Si67 2.70 -0.22 11.54; N79 1.99 1.32 11.46; Si85 1.97 2.93 14.97; N94 2.24 3.91 13.61; N99 -0.20 2.40 12.95; F157 2.79 3.48 16.24; F158 0.50 2.97 15.58; N160 2.50 1.32 14.85; H161 2.15 1.95 12.23; H162 2.72 0.85 15.71; H163 2.14 0.65 14.17"}, "notes_on_the_results": {"doubts": ["By the path's end, Si85–N99 parted too. The equation doesn't show that, and the energies include it."]}, "run_times": ["r²SCAN+rVV10 relaxation, with the learned potential PET-MAD choosing the steps, 15 runs (157 to 163 atoms): 32 to 366 s each on 16 vCPUs (AMD EPYC, Intel Xeon, Intel Xeon 6975P-C, Intel Xeon Platinum 8488C).", "r²SCAN+rVV10 single point, with a search for lower electronic states, 21 runs (157 to 163 atoms): 48 to 167 s each on 16 vCPUs (AMD EPYC, AMD EPYC 9R45, Intel Xeon, Intel Xeon 6975P-C).", "search for the lowest product with the learned potential PET-MAD and D3(BJ), 4 runs (159 to 163 atoms): 512 to 1,033 s each on 16 vCPUs (AMD EPYC).", "r²SCAN+rVV10 relaxation of a molecule in the DFT code, with the learned potential PET-MAD choosing the steps, 2 runs (2 to 4 atoms): 11 to 18 s each on 8 vCPUs (AMD EPYC).", "r²SCAN+rVV10 single point of a molecule in the DFT code, with a search for lower electronic states, 2 runs (2 to 4 atoms): 17 s each on 8 vCPUs (AMD EPYC).", "relaxations with the learned potential PET-MAD and D3(BJ) (159 atoms): 1,196 s on 8 vCPUs (AMD EPYC).", "search for the step's paths with the learned potential PET-MAD and D3(BJ) (163 atoms): 10,094 s on 16 vCPUs (AMD EPYC).", "starts for a second search with the learned potential PET-MAD and D3(BJ) (163 atoms): 344 s on 8 vCPUs (Intel Xeon).", "searches for saddles and their ends with a learned potential, and not DFT (163 atoms): 79 s on one shared H100.", "single points on a second search's paths with the learned potential PET-MAD and D3(BJ) (163 atoms): 67 s on 4 vCPUs (Intel Xeon).", "r²SCAN+rVV10 search for saddles and their ends in the DFT code, with the learned potential PET-MAD choosing the steps (163 atoms): 2,176 s on 16 vCPUs (AMD EPYC 9755).", "first guesses at the step's saddles with the learned potential PET-MAD and D3(BJ) (163 atoms): 398 s on 16 vCPUs (Intel Xeon).", "relaxations with a learned potential, and not DFT (163 atoms): 92 s on one shared H100.", "checks of the proposed structures with the learned potential PET-MAD and D3(BJ) (163 atoms): 25 s on 8 vCPUs (AMD EPYC).", "rev-vdW-DF2 single point, with a search for lower electronic states, 2 runs (159 to 163 atoms): 32 to 80 s each on 16 vCPUs (AMD EPYC, Intel Xeon).", "RPBE single point, with a search for lower electronic states, 2 runs (159 to 163 atoms): 24 to 39 s each on 16 vCPUs (AMD EPYC, Intel Xeon).", "HSE06-D3(BJ) single point, with a search for lower electronic states (163 atoms): 685 s on 16 vCPUs (Intel Xeon).", "ωB97M-V single point, with a search for lower electronic states (163 atoms): 3,815 s on 16 vCPUs (Intel Xeon).", "rev-vdW-DF2 single point of a molecule in the DFT code, with a search for lower electronic states (4 atoms): 15 s on 8 vCPUs (AMD EPYC).", "RPBE single point of a molecule in the DFT code, with a search for lower electronic states (4 atoms): 8 s on 8 vCPUs (AMD EPYC).", "HSE06-D3(BJ) single point of a molecule in the DFT code, with a search for lower electronic states (4 atoms): 13 s on 8 vCPUs (AMD EPYC).", "ωB97M-V single point of a molecule in the DFT code, with a search for lower electronic states (4 atoms): 43 s on 8 vCPUs (AMD EPYC).", "HSE06-D3(BJ) single point, with a search for lower electronic states (159 atoms): 19 s on one H200.", "ωB97M-V single point, with a search for lower electronic states (159 atoms): 28 s on one H200.", "rev-vdW-DF2 single points on 4 structures in the DFT code, with a search for lower electronic states (163 atoms): 289 s on 16 vCPUs (Intel Xeon).", "RPBE single points on 4 structures in the DFT code, with a search for lower electronic states (163 atoms): 381 s on 16 vCPUs (Intel Xeon).", "HSE06-D3(BJ) single points on 4 structures in the DFT code, with a search for lower electronic states (163 atoms): 1,521 s on 16 vCPUs (Intel Xeon).", "ωB97M-V single points on 4 structures in the DFT code, with a search for lower electronic states (163 atoms): 2,428 s on 16 vCPUs (AMD EPYC).", "r²SCAN+rVV10 force constants by finite differences in the DFT code, 5 runs (159 to 163 atoms): 392 to 2,862 s each on 16 vCPUs (AMD EPYC, Intel Xeon, Intel Xeon 6975P-C).", "r²SCAN+rVV10 force constants by finite differences in the DFT code (4 atoms): 72 s on 8 vCPUs (AMD EPYC).", "search for adsorbed complexes with the learned potential PET-MAD and D3(BJ) (163 atoms): 1,276 s on 16 vCPUs (AMD EPYC).", "single points of a molecule or a capped cluster in HSE06-D3(BJ), ωB97M-V, r²SCAN+rVV10, in a triple-zeta basis, in the DFT code, 7 runs (4 to 26 atoms): 4 to 35 s each on 8 vCPUs (AMD EPYC).", "CCSD(T) of a molecule or a capped cluster in a triple-zeta basis, with MP2 in a quadruple-zeta one, in the DFT code, 6 runs (22 to 26 atoms): 60 to 278 s each on 32 vCPUs (AMD EPYC, Intel Xeon).", "CCSD(T) of a molecule or a capped cluster in a triple-zeta basis, with MP2 in a quadruple-zeta one, in the DFT code (4 atoms): 4 s on 8 vCPUs (AMD EPYC)."]}